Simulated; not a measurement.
{"conductor": "Cu (fcc)", "boundary": "Σ11 (113)[1-10] symmetric tilt boundary", "disorientation_deg": 50.5, "guest": "N", "series": ["The resistance that guests add to the Σ11 (113)[1-10] symmetric tilt boundary of Cu (fcc)", "The resistance that N adds to conductors' grain boundaries"], "method": "Landauer transmission at zero bias between two semi-infinite perfect crystals, from plane-wave PAW DFT in our DFT code, in r²SCAN, PBEsol and LAK (the meta-GGA of Lebeda, Aschebrock and Kümmel), all on one structure. The junction's potential comes from a slab of 91 atoms, with about 15 Å or more of each crystal, k-points that span 38 Å or more, a Gaussian smearing of 0.1 eV and no search for lower electronic states. Each crystal's potential comes from a bulk run of its own. The plane waves fade out smoothly around 510 eV in r²SCAN, 480 eV in PBEsol and 570 eV in LAK. The conductance per area, G, is averaged over the electrons' energies at 300 K, with the atoms at rest, and is summed over 534 inequivalent k-points in r²SCAN, which the program refined. With G₁ and G₂ the perfect crystals' ballistic conductances, the specific resistance is 1/G − (1/G₁ + 1/G₂)/2, a formula that takes the arriving electrons' directions to be randomised. 1 fΩ m² is 10⁻¹⁵ Ω m². Those sizes and methods are of the cell with 4.72 guests per nm². The clean boundary has the same cutoffs, in its own repeat.", "structure_found_by": "The clean boundary is flat, ordered and at 0 K. 2,376 trials on interatomic potentials, ranked by the learned potential PET-MAD, proposed its forms. r²SCAN relaxed the best in a periodic bicrystal, whose boundaries are about 12 Å apart, and this is the lowest that ended soundly, or the simplest that ties with it. It was then set between two perfect crystals at r²SCAN's lattice, which were held at the offset of that bicrystal's grains, and r²SCAN relaxed the 18 Å between them again, in a slab with about 7 Å or more of each. At 1.18 guests per nm², a learned potential proposed the guest's sites, r²SCAN relaxed 7 of them, and the lowest sound one was taken. Each denser cell starts from that site in a smaller repeat, with no new search, so it needn't be the lowest form at its coverage, and whether it would form wasn't calculated. Every cell was relaxed as a bicrystal with guests at one of its two boundaries, whose grains could part and slide, and then between perfect crystals as the clean one was. The guests are an ordered array, and not a random one. The dilute guest had no moment over 0.1 μB, so no cell has spin.", "tests": "On 15 ordered grain boundaries in 11 conductors, 25 Å of each crystal in the slab changed the resistance by at most 0.5%. Relaxing a region about 10 Å thicker around each of those boundaries changed its resistance by at most 2%. As a second code, SIESTA with TBtrans repeated 200 of our smaller ordered boundaries in PBEsol, on the same structures and by the same formula. Of those, 95 had a guest, and 183 were drawn at random. It gave no result on 2 more. Our DFT code's whole resistance differed from SIESTA's by a median 1.3%, and by at most 20%. In seven null tests, in which the guest was the host's own atom in a shaken supercell, the resistance came within 1.5% of the clean boundary's, and our margin for a real change is twice that. Without the refined run, what the guests add in the main method moved by a median 0.2% of the clean boundary's resistance, and by at most 3%, in 51 cells of 19 cases. A null test at copper's coherent twin was then 3.6% off, so without that run the margin is 7% at a boundary that reflects under a tenth.", "lab_check": "We found no usable measurement of what a known amount of an impurity adds to a boundary's resistance. On elemental metals' clean boundaries this method missed its lab check, as in earlier studies, since real polycrystals resisted up to several times as much.", "the_dilute_site": {"about": "In r²SCAN, PBEsol and RPBE, on r²SCAN's structures, scaled to each method's lattice, at a fixed length and at 0 K. A negative energy favours the boundary over the guest's lowest site in the bulk. In 20 tests, twice the area moved such an energy by about 0.04 eV on average (3 to 6% of the mean size), and by 0.2 eV at most. The lab check above isn't of these energies.", "sort": "an added atom", "distance_from_the_boundary's_plane_A": 0.0, "segregation_energy_eV": {"r²SCAN": -0.61, "PBEsol": -0.63, "RPBE": -0.44}}, "by_coverage": [{"guests_per_nm2": 1.18, "guests'_spacing_along_their_rows_and_between_those_A": [9.8, 8.7], "doubts": ["Some of these results are doubtful; see the notes after them."], "results": {"r²SCAN": {"specific_resistance_fOhm_m2": 0.221, "conductance_per_fOhm_m2": 0.9073, "perfect_crystal's_ballistic_conductance_per_fOhm_m2": 1.13, "percent_of_channels_reflected": 20.0, "program's_estimate_of_the_k_sum's_error_in_the_conductance_percent": 0.5}, "PBEsol": {"specific_resistance_fOhm_m2": 0.22, "conductance_per_fOhm_m2": 0.9089, "perfect_crystal's_ballistic_conductance_per_fOhm_m2": 1.14, "percent_of_channels_reflected": 20.0, "program's_estimate_of_the_k_sum's_error_in_the_conductance_percent": 0.5}, "LAK": {"specific_resistance_fOhm_m2": 0.222, "conductance_per_fOhm_m2": 0.9042, "perfect_crystal's_ballistic_conductance_per_fOhm_m2": 1.13, "percent_of_channels_reflected": 20.0, "program's_estimate_of_the_k_sum's_error_in_the_conductance_percent": 0.4}}, "clean_boundary's_specific_resistance_fOhm_m2": {"r²SCAN": 0.065, "PBEsol": 0.0651, "LAK": 0.067}, "added_resistance_fOhm_m2": {"r²SCAN": 0.155, "PBEsol": 0.155, "LAK": 0.155}, "added_as_percent_of_the_clean": {"r²SCAN": 239, "PBEsol": 239, "LAK": 231}, "agreement": "All 3 methods with a value have it raise the resistance, by 231% to 239%.", "in_r²SCAN": {"guest's_neighbours_within_1.25_times_its_shortest_bonds_A": {"Cu": [1.99, 1.99, 2.0, 2.0, 2.0, 2.0]}, "widening_over_the_clean_boundary_A": 0.05, "grains'_slide_from_the_start_A": 0.0, "largest_change_in_a_distance_under_3.5_A_from_the_start_A": 0.01, "guest's_Bader_charge_e": -1.24}, "notes_on_the_results": {"doubts": ["In r²SCAN and PBEsol and LAK this cell or the clean one lacks the second, refined self-consistent run, so their difference is less sure."]}}, {"guests_per_nm2": 3.14, "guests'_spacing_along_their_rows_and_between_those_A": [5.7, 5.6], "doubts": ["Some of these results are doubtful; see the notes after them."], "results": {"r²SCAN": {"specific_resistance_fOhm_m2": 0.451, "conductance_per_fOhm_m2": 0.7495, "perfect_crystal's_ballistic_conductance_per_fOhm_m2": 1.13, "percent_of_channels_reflected": 33.8, "program's_estimate_of_the_k_sum's_error_in_the_conductance_percent": 0.3}, "PBEsol": {"specific_resistance_fOhm_m2": 0.45, "conductance_per_fOhm_m2": 0.7515, "perfect_crystal's_ballistic_conductance_per_fOhm_m2": 1.14, "percent_of_channels_reflected": 33.8, "program's_estimate_of_the_k_sum's_error_in_the_conductance_percent": 0.3}, "LAK": {"specific_resistance_fOhm_m2": 0.451, "conductance_per_fOhm_m2": 0.7491, "perfect_crystal's_ballistic_conductance_per_fOhm_m2": 1.13, "percent_of_channels_reflected": 33.8, "program's_estimate_of_the_k_sum's_error_in_the_conductance_percent": 0.3}}, "clean_boundary's_specific_resistance_fOhm_m2": {"r²SCAN": 0.065, "PBEsol": 0.0651, "LAK": 0.067}, "added_resistance_fOhm_m2": {"r²SCAN": 0.386, "PBEsol": 0.385, "LAK": 0.384}, "added_as_percent_of_the_clean": {"r²SCAN": 594, "PBEsol": 592, "LAK": 572}, "agreement": "All 3 methods with a value have it raise the resistance, by 572% to 594%.", "in_r²SCAN": {"guest's_neighbours_within_1.25_times_its_shortest_bonds_A": {"Cu": [1.97, 1.97, 2.0, 2.0, 2.0, 2.0]}, "widening_over_the_clean_boundary_A": 0.09, "grains'_slide_from_the_start_A": 0.0, "largest_change_in_a_distance_under_3.5_A_from_the_start_A": 0.15, "guest's_Bader_charge_e": -1.24}, "notes_on_the_results": {"doubts": ["In r²SCAN and PBEsol and LAK this cell or the clean one lacks the second, refined self-consistent run, so their difference is less sure."]}}, {"guests_per_nm2": 4.72, "guests'_spacing_along_their_rows_and_between_those_A": [4.4, 4.8], "doubts": ["Some of these results are doubtful; see the notes after them."], "results": {"r²SCAN": {"specific_resistance_fOhm_m2": 0.782, "conductance_per_fOhm_m2": 0.6013, "perfect_crystal's_ballistic_conductance_per_fOhm_m2": 1.13, "percent_of_channels_reflected": 47.0, "program's_estimate_of_the_k_sum's_error_in_the_conductance_percent": 0.5}, "PBEsol": {"specific_resistance_fOhm_m2": 0.759, "conductance_per_fOhm_m2": 0.61, "perfect_crystal's_ballistic_conductance_per_fOhm_m2": 1.14, "percent_of_channels_reflected": 46.3, "program's_estimate_of_the_k_sum's_error_in_the_conductance_percent": 0.5}, "LAK": {"specific_resistance_fOhm_m2": 0.796, "conductance_per_fOhm_m2": 0.5955, "perfect_crystal's_ballistic_conductance_per_fOhm_m2": 1.13, "percent_of_channels_reflected": 47.4, "program's_estimate_of_the_k_sum's_error_in_the_conductance_percent": 0.4}}, "clean_boundary's_specific_resistance_fOhm_m2": {"r²SCAN": 0.065, "PBEsol": 0.0651, "LAK": 0.067}, "added_resistance_fOhm_m2": {"r²SCAN": 0.717, "PBEsol": 0.694, "LAK": 0.729}, "added_as_percent_of_the_clean": {"r²SCAN": 1102, "PBEsol": 1066, "LAK": 1088}, "agreement": "All 3 methods with a value have it raise the resistance, by 1066% to 1102%.", "in_r²SCAN": {"guest's_neighbours_within_1.25_times_its_shortest_bonds_A": {"Cu": [1.95, 1.96, 1.99, 1.99, 2.01, 2.02]}, "widening_over_the_clean_boundary_A": 0.16, "grains'_slide_from_the_start_A": 0.01, "largest_change_in_a_distance_under_3.5_A_from_the_start_A": 0.15, "guest's_Bader_charge_e": -1.22}, "notes_on_the_results": {"doubts": ["In r²SCAN and PBEsol and LAK this cell or the clean one lacks the second, refined self-consistent run, so their difference is less sure."]}}], "the_boundary": {"about": "In r²SCAN, for the clean boundary in the periodic bicrystal. A bond joins atoms within 3.05 Å. An atom is disturbed if its neighbours lie, as a root mean square, over a tenth of the shortest bond from their places in either grain.", "lattice_constants_A": [3.576, 3.576, 3.576], "energy_J_m2": 0.348, "excess_volume_A3_per_A2": 0.14, "repeat's_area_A2": 10.6, "the_boundary's_plane_is": "a mirror", "disturbed_atoms_per_nm2": 28.3, "net_bonds_missing_per_nm2": 9.4, "shortest_distances_A": {"bicrystal": {"Cu–Cu": 2.39}, "bulk": {"Cu–Cu": 2.53}}}, "structure_at_4.72_guests_per_nm2": {"guest's_place_among_the_atoms_between_counted_from_0": 16, "repeat_in_the_plane_A": [[5.0567, 0.0, 0.0], [-1.2642, 4.1928, 0.0]], "lower_crystal": {"fills_the_heights_below_A": 2.769, "vectors_A": [[-2.5284, 0.0, 0.0], [1.2642, -4.1928, 0.0], [1.2642, -1.9058, 1.0781]], "atoms_A": [["Cu", 4.428, 0.96, 5.464]]}, "atoms_between_A": [["Cu", 3.164, 0.58, 3.303], ["Cu", 0.635, 0.579, 3.301], ["Cu", 3.164, 2.868, 4.382], ["Cu", 0.635, 2.867, 4.385], ["Cu", 4.429, 0.962, 5.459], ["Cu", 1.898, 0.962, 5.455], ["Cu", 1.902, 3.248, 6.533], ["Cu", -0.631, 3.25, 6.536], ["Cu", 3.165, 1.345, 7.614], ["Cu", 0.634, 1.346, 7.621], ["Cu", 0.637, 3.634, 8.677], ["Cu", 3.163, 3.631, 8.702], ["Cu", 1.894, 1.736, 9.766], ["Cu", 4.427, 1.73, 9.793], ["Cu", 1.927, 3.979, 10.825], ["Cu", -0.645, 3.959, 10.838], ["N", 1.921, 0.641, 12.102], ["Cu", 3.195, 2.128, 12.103], ["Cu", 0.583, 2.065, 12.103], ["Cu", -0.645, 3.96, 13.368], ["Cu", 1.927, 3.981, 13.38], ["Cu", 4.426, 1.732, 14.413], ["Cu", 1.894, 1.738, 14.44], ["Cu", 3.163, 3.633, 15.504], ["Cu", 0.637, 3.637, 15.529], ["Cu", 0.634, 1.349, 16.585], ["Cu", 3.165, 1.349, 16.592], ["Cu", -0.631, 3.254, 17.671], ["Cu", 1.901, 3.252, 17.673], ["Cu", 1.898, 0.967, 18.752], ["Cu", 4.428, 0.967, 18.747], ["Cu", 0.634, 2.873, 19.822], ["Cu", 3.163, 2.874, 19.825], ["Cu", 0.634, 0.585, 20.906], ["Cu", 3.163, 0.586, 20.904]], "upper_crystal": {"fills_the_heights_above_A": 21.438, "vectors_A": [[2.5284, 0.0, 0.0], [-1.2642, 4.1928, 0.0], [-1.2642, 1.9058, 1.0781]], "atoms_A": [["Cu", 1.898, 3.254, 17.665]]}}, "run_times": ["r²SCAN relaxation between two leads, in our DFT code (29 atoms): 22 s on 16 vCPUs (AMD EPYC).", "r²SCAN relaxation of a bicrystal and its third vector, in our DFT code, 2 runs (176 to 177 atoms): 9 to 17 s each on one H200.", "r²SCAN relaxation between two leads, in our DFT code, 3 runs (59 to 233 atoms): 13 to 25 s each on one H200.", "r²SCAN transmission in our DFT code (361 atoms): 456 s on one H100.", "PBEsol transmission in our DFT code (361 atoms): 378 s on one H100.", "LAK transmission in our DFT code (361 atoms): 482 s on one H100.", "r²SCAN transmission in our DFT code (45 atoms): 438 s on 16 vCPUs (AMD EPYC).", "PBEsol transmission in our DFT code (45 atoms): 335 s on 16 vCPUs (AMD EPYC).", "LAK transmission in our DFT code (45 atoms): 633 s on 16 vCPUs (AMD EPYC).", "r²SCAN relaxation of a bicrystal and its third vector, in our DFT code, 4 runs (44 to 67 atoms): 23 to 128 s each on 16 vCPUs (AMD EPYC).", "r²SCAN transmission in our DFT code, 2 runs (91 to 136 atoms): 1,037 to 2,194 s each on 32 vCPUs (AMD EPYC, Intel Xeon).", "PBEsol transmission in our DFT code, 2 runs (91 to 136 atoms): 388 to 1,623 s each on 32 vCPUs (AMD EPYC, Intel Xeon).", "LAK transmission in our DFT code, 2 runs (91 to 136 atoms): 674 to 2,509 s each on 32 vCPUs (AMD EPYC, AMD EPYC 9755)."]}